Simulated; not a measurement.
{"formula": "YInO3", "space_group": "P6_3cm", "property": "point defect", "of": {"defect": "O vacancy", "site": ["O", "6c", 0.3059, 0, 0.0991]}, "method": {"name": "r²SCAN supercell at one k-point, searched from several starting structures in PBEsol, corrected for its size, and set against HSE06's band edges, with the energies of the states that are stable or nearly so from a larger supercell of 210 atoms", "program": "VASP 6.6.1, with our DFT code for the band edges and the permittivity, and pydefect 0.10.1 for the correction", "known_error": "Seven anion vacancies' levels were 0.6 eV from measured ones on average; formation energies were 0.5 eV off for Schottky and Frenkel pairs, nearly all in halides, and a like calculation of neutral oxygen vacancies was 0.8 eV off; those tests had no larger supercell."}, "notes": ["The remaining notes are on the crystal's structure and ground state.", "The gap in r²SCAN is typically 20 to 30% too narrow, by our tests."], "caution": "Some of these results are doubtful; see the notes after them.", "values": {"host_band_gap_eV": 3.57, "stable_charges": [2, 1, 0], "further_charges_may_be_stable": true, "transition_levels": [{"charges": "+2/+1", "above_valence_band_eV": 2.78, "below_conduction_band_eV": 0.78}, {"charges": "+1/0", "above_valence_band_eV": 2.86, "below_conduction_band_eV": 0.71}], "formation_energy_with_fermi_level_at_valence_band_top_eV": {"+2": -3.92, "+1": -1.13, "0": 1.73}, "formation_energy_with_fermi_level_in_mid_gap_eV": -0.35, "growth_for_these_energies": {"favours_the_defect": "most", "chemical_potentials_from_elements_at_0_K_eV": {"O": -3.07}, "in_equilibrium_with": ["solid In₂O₃ from the Materials Project", "solid InO from Alexandria"]}, "opposite_growth": {"chemical_potentials_from_elements_at_0_K_eV": {"O": -1.1}, "in_equilibrium_with": ["O₂ gas at 1000 K and 1 bar"], "adds_to_formation_energy_eV": 1.97}, "unpaired_electrons": {"+2": 0, "+1": 1, "0": 0}, "capture_of_a_carrier": {"charge_before": 1, "captures": "hole", "zero_phonon_line_eV": 2.78, "relaxation_energy_eV": 1.01, "mean_phonon_energy_meV": 46, "huang_rhys_factor": 22.0, "classical_barrier_to_nonradiative_capture_eV": 0.77, "emission_peak_if_radiative_eV": 1.77, "emission_width_at_300_K_eV": 0.6}}, "structure": {"cell": {"a": 6.288, "c": 12.27}, "sites": [["Y", "2a", 0, 0, 0], ["Y", "4b", "1/3", "2/3", 0.0356], ["In", "6c", 0.3334, 0, 0.2702], ["O", "2a", 0, 0, 0.3022], ["O", "4b", "1/3", "2/3", 0.2422], ["O", "6c", 0.3059, 0, 0.0991], ["O", "6c", 0.3622, 0, 0.4397]], "relaxed_in": "r²SCAN", "starting_structure": "a measured one from the Crystallography Open Database"}, "ground_state": {"method": "r²SCAN", "program": "our DFT code", "energy_above_hull_meV_per_atom": 4, "magnetic_order": "none"}, "notes_on_the_results": {"notes": ["Charges from +2 to 0 were calculated, in a supercell of 90 atoms whose images lie 10.9 Å apart. There, at one mean-value k-point, away from Γ, VASP relaxed 18 defect structures with PBEsol, and then, with r²SCAN, the best at each charge that the defect held. A relaxation stops, often at its first step in the second functional, once it is predicted to gain under 4 meV more in the first or 8 meV in the second, and that gain is counted. One that runs out of steps may have up to 50 meV left. The size correction (after Kumagai and Oba) uses a static permittivity of 12.5 to 12.7 by axis. Each of three sites of O had its own search through the charges. The numbers here are for the site O3, on which the defect costs least in r²SCAN, to within 0.1 eV, in mid-gap. Of the four sites that O has, only three were calculated.", "Aligned by the mean electrostatic potential, HSE06's valence-band top lies 0.69 eV below r²SCAN's, and its conduction-band bottom 0.24 eV above r²SCAN's, whose gap is 2.64 eV with the supercell's settings. Unless it is said below, a deep level stays put while those edges move, so its depth changes by that edge's shift.", "With r²SCAN, VASP also relaxed the states that are stable or nearly so in a larger supercell, of 210 atoms whose images lie 13.8 Å apart, and corrected them likewise. That changed their energies by −0.07 eV at +2, −0.03 eV at +1 and −0.01 eV at 0. The results include those changes, while the structures, the relaxation that follows a capture and any other state's energy are the first cell's. Counting from the valence-band top, the first cell alone gave (+2/+1) at 2.75 eV; (+1/0) at 2.84 eV.", "At a charge of +2, its nearest In (at first 2.11 Å away) moves about 0.25 Å outwards, and its 3 nearest Y (at first 2.28 to 2.32 Å away) move about 0.2 Å outwards. At a charge of +1, with one unpaired electron and 56% of the atoms' spin on one In and three O, its nearest In (at first 2.11 Å away) moves by under 0.05 Å on average, and its 3 nearest Y (at first 2.28 to 2.32 Å away) move about 0.15 Å outwards. At a charge of 0, its nearest In (at first 2.11 Å away) moves about 0.25 Å inwards, and its 3 nearest Y (at first 2.28 to 2.32 Å away) move about 0.1 Å outwards.", "These energies put the crystal 4 meV per atom above its competing phases of other formulas, which is within the functional's error, so it is taken as level with them, which narrows the chemical potentials' range or fixes them.", "At a charge of +1 the defect can capture a hole from the valence-band top, which frees 2.78 eV. The atoms then move, by 3.6 amu^½ Å in mass-weighted distance, and give 1.01 eV to phonons, so the emission peaks at 1.77 eV. Of that relaxation, 0.29 eV is the correction for the cell's size, mostly for the ions' polarisation beyond it. The motion and its forces are only those within the cell. By the forces that set off that motion, the phonons' mean energy is 46 meV, and so the Huang–Rhys factor is 22. That makes the band 0.51 eV wide at half its height in the cold, and 0.60 eV at 300 K. The two states' parabolas cross 0.77 eV up, which is the classical barrier to capture without light. Any error in HSE06's gap passes into these energies. Stiff modes rule the phonons' mean energy, so the Huang–Rhys factor is a lower bound. The hole is taken from its band's edge, though by this method it first traps itself in this crystal, by 0.37 eV, which would lower the zero-phonon line by as much. In our tests in GaN, this method's emission peaks were 0.15 to 0.9 eV too low.", "No run was made at a negative charge, since the search stops where PBEsol shows no level of the defect's own for more electrons, so such a state isn't ruled out.", "The levels on the other sites are only for information, and are from r²SCAN's energies in the first supercell, counted from HSE06's valence-band top. On O4 it costs 0.14 eV more in mid-gap, and has (+2/+1) at 2.57 eV; (+1/0) at 2.62 eV. On O2 it costs 0.64 eV more in mid-gap, and has (+2/+1) at 1.95 eV; (+1/0) at 2.03 eV. Another site is within 0.1 eV of the cheapest somewhere in the gap, and its donor and deepest levels may differ from the reported site's by over 0.25 eV, so the real crystal may have both sites' levels.", "A separate search, for the crystal's neutral vacancies, which our DFT code relaxed from a learned potential's guesses, found this defect lower without the larger supercell, with a formation energy at the valence-band top of 0.84 eV at a charge of 0, though perhaps on another site. So a stable charge or a level may be missing or wrong here.", "O₂ is taken as no richer than at 1000 K and 1 bar, and all else is at 0 K. With the Fermi level less than 1.96 eV above the valence-band top its energy is below zero, so it would form until it had pushed the Fermi level back.", "The charge +1 is stable by only 0.04 eV, which is within this method's error, so it may not be stable at all. An element's sites are numbered in the order in which the structure lists them. HSE06 often makes so wide a gap too narrow, by a few tenths of an eV or, in the widest, by over 2 eV, so levels may lie further from one edge or both than is given, and one just inside the true gap may be missed. The edges' error also passes into the formation energies of charged states, and of those with a shallow or localised carrier.", "The remaining notes are on the crystal's structure and ground state.", "Learned potentials relaxed some other structures of this formula and put them higher, and DFT didn't calculate them, so one may still be lower."]}, "run_times": {"this_property": ["Our DFT code, r²SCAN single point (30 atoms, 32 k-points): 22 s on 4 vCPUs (Intel Xeon 6975P-C).", "Our DFT code, HSE06 single point with band energies (30 atoms, 32 k-points, bands at 3 k-points): 97 s on 16 vCPUs (AMD EPYC).", "Our DFT code, r²SCAN single point with band energies (30 atoms, 75 k-points, bands at 4 k-points): 42 s on 4 vCPUs (Intel Xeon Platinum 8488C).", "Our DFT code, r²SCAN DFPT Γ-point phonons, permittivity and Born charges with their ground state (30 atoms, 75 k-points, further k-points of its own for the field's response): 14 min on 4 vCPUs (Intel Xeon Platinum 8375C).", "pydefect, finite-size charge corrections, 22 runs: 2 to 3 s each on 4 vCPUs (AMD EPYC), summing to 52 s.", "Its runs, timed or not, include those on the perfect crystal, and any on an element, but not those behind its hull of competing phases."]}}